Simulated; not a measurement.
{"formula": "Ni2O(SO4)", "space_group": "I4_1/amd", "property": "band gap", "method": {"name": "HSE06, without phonons or spin–orbit coupling", "program": "dft", "known_error": "In our tests on 44 magnetic insulators of 3d metals, HSE06 missed the measured gap, mostly an edge of absorption, by 0.7 eV on average, and was usually too wide."}, "notes": ["HSE06's band edges were sought on its k-mesh, at points where the ground state's bands lie at or near their edges, and where its own levels pointed to a narrower gap. So a place that symmetry doesn't fix is usually taken from those bands, and is only rough.", "Excitations within a partly filled d shell can absorb light far below this gap.", "Coordinates of k are in the reciprocal axes of the conventional cell.", "The remaining notes are on the crystal's structure and ground state.", "r²SCAN+U can choose the wrong magnetic order, or give one to a crystal that really has none."], "structure": {"origin_choice": 2, "cell": {"a": 5.422, "c": 11.876}, "sites": [["Ni", "8c", 0, 0, 0], ["S", "4b", 0, 0.25, 0.375], ["O", "4a", 0, 0.75, 0.125], ["O", "16h", 0, 0.0239, 0.3059]], "relaxed_in": "r²SCAN+U (U = 2.4 eV on Ni)", "starting_structure": "a calculated one from the Alexandria database"}, "values": {"band_gap_eV": 4.14, "gap_type": "indirect", "valence_top_at": "Γ", "conduction_bottom_at": "zone-boundary point k = (0.5, 0.5, 0.5)", "least_direct_gap_eV": 4.34, "least_direct_gap_at": "near k = (0.34, 0.24, 0)", "sizes_of_the_largest_moments_within_atomic_spheres_μB": {"Ni": 1.71}}, "ground_state": {"method": "r²SCAN+U", "program": "dft", "energy_above_hull_meV_per_atom": 73, "band_gap_eV": 2.95, "magnetic_order": "antiferromagnetic"}, "run_times": {"this_property": ["HSE06 single point with band energies (16 atoms, 75 k-points, bands at 6 k-points, spin-polarised): 57 s on 16 vCPUs (AMD EPYC)."]}}